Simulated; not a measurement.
{"formula": "Na4InSbO6", "space_group": "C2", "property": "band gap under pressure", "method": {"name": "r²SCAN, from cells of slightly less and more volume with the shape and atoms relaxed, at 0 K", "program": "dft", "known_error": "In our tests of r²SCAN on nine mostly stiff crystals without moments, the gap's dE/d ln V was on average 1.0 eV from the measured one and its dE/dP 7 meV per GPa, though a soft crystal's error per GPa can be many times that."}, "notes": ["The slopes leave out spin–orbit coupling, which can change them.", "The remaining notes are on the crystal's structure and ground state.", "The gap in r²SCAN is typically 20 to 30% too narrow, by our tests."], "values": {"gap_slope_with_pressure_meV_per_GPa": 59.3, "gap_slope_with_log_volume_eV": -5.2, "least_direct_gap_slope_with_log_volume_eV": -5.28, "hydrostatic_bulk_modulus_GPa": 87.6}, "structure": {"cell": {"a": 5.573, "b": 9.623, "c": 5.735, "beta": 109.36}, "sites": [["Na", "2a", 0, 0, 0], ["Na", "2a", 0, 0.318, 0], ["Na", "2a", 0, 0.6585, 0], ["Na", "2b", 0, 0.1592, 0.5], ["In", "2b", 0, 0.8264, 0.5], ["Sb", "2b", 0, 0.4918, 0.5], ["O", "4c", 0.205, 0.6475, 0.7132], ["O", "4c", 0.2263, 0.4816, 0.2902], ["O", "4c", 0.2379, 0.3484, 0.714]], "relaxed_in": "r²SCAN", "starting_structure": "a guess, made by putting other elements into another crystal's structure, and relaxing or resizing it with learned potentials"}, "ground_state": {"method": "r²SCAN", "program": "dft", "energy_above_hull_meV_per_atom": 0, "band_gap_eV": 3.12, "band_gap_with_spin_orbit_eV": 3.12, "magnetic_order": "none"}, "notes_on_the_results": {"notes": ["With 2% less and more volume (steps of 0.02 in ln V), and the shape and atoms relaxed, the pressure changes by +1.83 and −1.67 GPa, which is a bulk modulus of 87.6 GPa. Each 1% of volume changes a by 0.27%, b by 0.27% and c by 0.45%, and the angles too.", "The r²SCAN gap changes by +105 meV when squeezed and by −103 meV when stretched, so dE/d ln V is −5.20 eV and dE/dP is 59.3 meV per GPa.", "The least direct gap changes by +106 meV when squeezed and by −106 meV when stretched, so its dE/d ln V is −5.28 eV and its dE/dP is 60.2 meV per GPa."]}, "run_times": {"this_property": ["r²SCAN relaxation in a fixed cell, 7 runs (12 atoms, 256 k-points): from 14 s (5 steps) to 39 s (4 steps) on 16 vCPUs, summing to 2.6 min.", "r²SCAN single point with band energies, 3 runs (12 atoms, bands at 82 k-points): from 24 s (4×4×4 k-mesh) to 28 s (63 k-points) on 4 vCPUs (Intel Xeon), summing to 77 s.", "Together these used 47 vCPU-minutes."]}}